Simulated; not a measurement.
{"formula": "Fr3VCl6·4H2O", "space_group": "Immm", "property": "magnetic ordering temperature, exchange couplings and magnons", "method": {"name": "r²SCAN+U (U = 1 eV on V) fit to collinear orders' energies, with a classical Monte Carlo", "program": "The DFT code and UppASD 6.0.2", "known_error": "On oxides and fluorides with a U it was mostly too low, and came within a quarter of the measured ordering temperature for 7 of 9 in our first test but only 1 of 11 in a second, where it gave 0.1 to 2 times the measured one, and it was far too high for a ferromagnetic iodide."}, "notes": ["These values belong to the calculated collinear order, which may well not be the real one, and another order would have others.", "The couplings are from the energies of collinear orders, with the relaxed crystal held. 8 runs were made, in cells of up to 44 atoms. The k-meshes have 12 to 18 points.", "The Curie–Weiss temperature is much rougher than an ordering temperature, and can have the wrong sign where couplings compete.", "With the same couplings, quantum spins S would have mean-field and Curie–Weiss temperatures (S + 1)/S times as large as these classical ones.", "With a U the couplings and magnons may still be too strong. Classical spins order too low, which can hide that in the temperature.", "The values leave out spin–orbit coupling.", "The remaining notes are on the crystal's structure and ground state.", "Nearly all the compounds of Fr from which the hull is built are copies of like elements' compounds, so a missing competing phase is likelier than usual.", "In our tests on five chlorides and bromides, the gap in r²SCAN with a U was up to 1.5 eV too narrow.", "r²SCAN+U can choose the wrong magnetic order, or give one to a crystal that really has none."], "caution": "Some of these results are doubtful; see the notes after them.", "structure": {"cell": {"a": 6.093, "b": 8.5, "c": 18.152}, "sites": [["Fr", "2a", 0, 0, 0], ["Fr", "4j", 0.5, 0, 0.1861], ["V", "2c", 0.5, 0.5, 0], ["O", "8m", 0.2296, 0, 0.4217], ["H", "16o", 0.2001, 0.4061, 0.1003], ["Cl", "4h", 0, 0.2802, 0.5], ["Cl", "8l", 0, 0.2488, 0.1554]], "relaxed_in": "r²SCAN+U (U = 1 eV on V)", "starting_structure": "a guess, made by putting other elements into another crystal's structure, with its cell estimated from like compounds, by learned potentials and a fit to DFT's volumes"}, "values": {"curie_temperature_K": null}, "ground_state": {"method": "r²SCAN+U", "program": "dft", "energy_above_hull_meV_per_atom": 0, "magnetic_order": "ferromagnetic", "kind_of_order_is_decided_in_this_method": false}, "notes_on_the_results": {"notes": ["The fit is too poor for any of the figures below to be given as a value. Such a misfit comes from couplings of more than two spins, from orbitals that are filled differently in different orders, or from longer couplings than could be fitted.", "They are fitted to E = −Σ J e·e over pairs of unit vectors, so a positive J favours parallel spins. There are 3 couplings, out to 10.5 Å, which take in those of longer bonds. Of the couplings, 2 are too small to tell from none, and taken as none. The fit misses the energies by 0.01 meV per spin, where those energies span 0.09 meV per spin. The spins are V 2.0 μB, by the orders' net moments.", "The chief couplings in meV, each with the first atom's number of such neighbours: V–V −0.04 (2 at 8.50 Å).", "All of one atom's couplings add up to: V −0.08 meV.", "Cooled in UppASD, the model ends in a spiral or canted state, 0.08 meV per spin below this order. In that state the V–V pairs at 8.50 Å that are parallel in this order have a mean cosine of −1.00.", "In a classical Monte Carlo (UppASD) it is disordered even at a twenty-fifth of the 0.30 K of mean field, so no ordering temperature or magnons are given. Its couplings of over a twentieth of the strongest join the spins only into chains. The Curie–Weiss temperature is −0.30 K for these classical spins.", "The remaining notes are on the crystal's structure and ground state.", "The magnetic order is undecided, since the lowest states are too close to rank with confidence."]}, "run_times": {"this_property": ["r²SCAN+U single point, 8 runs (44 atoms, spin-polarised): from 31 s (12 k-points) to 68 s (18 k-points) on 16 vCPUs (Intel Xeon), summing to 7.0 min.", "UppASD, classical Heisenberg Monte Carlo temperature scan with the model's ground state (1 spin and 1 coupling per cell, supercells of some thousands of spins): 13 s on 16 vCPUs (AMD EPYC).", "Together these used 1.9 vCPU-hours."]}}